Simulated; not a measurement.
{"formula": "RhGa3", "space_group": "P4_2/mnm", "property": "a structure, formation energy and energy above competing phases from up to four learned potentials", "method": {"name": "a look by learned potentials, starting from the crystal as relaxed in r²SCAN", "program": "UPET 0.3.1; MACE 0.3.16; ASE 3.30", "run_in": "the learned potential PET-MAD", "as_run": ["Learned potentials relaxed the crystal again, with its symmetry kept, so the structure and all values here come from their relaxations and not from DFT's. They give no moments and no gap. This is PET-MAD's structure."], "in_general": "Up to four learned potentials, and not DFT, relax the crystal, its elements and its likeliest competing phases: PET-MAD 1.6 and PET-OMATPES, which learned r²SCAN, and PET-OMat and MACE-MPA-0, which learned PBE. The first that suits it gives the values. None has dispersion or tells magnetic orders apart. For nine in ten dense, nonmagnetic crystals, volume was within 1% of r²SCAN's, and energy above competing phases within 25 meV per atom. ASE relaxes each structure, and our own scripts compare their energies. A gas is taken as a solid, with a fixed correction to r²SCAN's gas in the potentials that learned that functional."}, "notes": ["potential | learned from | space group | volume (Å³ per atom) | formation energy (eV per atom) | height above the lowest mixture (meV per atom) | height above the formula's lowest other listed structure (meV per atom)", "Fixed settings of the potentials' relaxations of a crystal and its competing phases, unless a run says otherwise: BFGS moves the atoms and the cell together, in steps of up to 0.15 Å, until the forces are under 0.003 eV/Å or ten energies in a row lie within 0.04 meV per atom. It stops after 300 steps, or fewer in a cell of over 20 atoms, and has then settled only if its energy moved by under 2 meV per atom in the last fifth of those steps."], "structure": {"cell": {"a": 6.482, "c": 6.58}, "sites": [["Rh", "4f", 0.1597, 0.1597, 0], ["Ga", "4c", 0, 0.5, 0], ["Ga", "8j", 0.357, 0.357, 0.2489]], "relaxed_in": "r²SCAN", "starting_structure": "a calculated one from the Materials Project"}, "values": {"volume_in_a_learned_potential_at_its_own_relaxed_structure_in_Å³_per_atom": 17.43, "formation_energy_in_a_learned_potential_at_its_own_relaxed_structures_in_eV_per_atom": -0.432, "energy_above_competing_phases_in_a_learned_potential_at_its_own_relaxed_structures_in_meV_per_atom": 28}, "notes_on_the_results": {"notes": ["Learned potentials relaxed the crystal again, with its symmetry kept, so the structure and all values here come from their relaxations and not from DFT's. They give no moments and no gap. This is PET-MAD's structure.", "Relaxed RhGa₃: space group P4_2/mnm, 16 atoms in the primitive cell, 17.43 Å³ per atom, 7.43 g/cm³", "{\"group\": \"P4_2/mnm\", \"cell\": {\"a\": 6.446, \"c\": 6.712}, \"sites\": [[\"Rh\", \"4f\", 0.1606, 0.1606, 0], [\"Ga\", \"4c\", 0, 0.5, 0], [\"Ga\", \"8j\", 0.3487, 0.3487, 0.2634]]}", "Neighbours: Rh has 8 Ga (2 at 2.42, 2 at 2.46 and 4 at 2.56 Å) and 1 Rh at 2.93 Å. Ga1 has 2 Rh at 2.42 Å (180° apart) and 8 Ga (4 at 2.92 and 4 at 3.02 Å). Ga2 has 3 Rh (1 at 2.46 and 2 at 2.56 Å) and 5 Ga (1 at 2.76, 2 at 2.92 and 2 at 3.02 Å).", "PET-MAD | r²SCAN | P4_2/mnm | 17.43 | −0.432 | 28 | 28", "PET-OMATPES | r²SCAN | P4_2/mnm | 17.30 | −0.430 | 24 | 14", "PET-OMat | PBE | P4_2/mnm | 18.18 | −0.407 | 15 | 22", "MACE-MPA-0 | PBE | P4_2/mnm | 17.89 | −0.431 | 20 | 35", "Each potential's energies are on its own scale. It relaxed the elements too, and the listed phases that were likeliest to compete: 12 compounds of other formulas and one other structure of this formula. In PET-MAD the energy above these competing phases is 28 meV per atom, which is the height above the mixture.", "In PET-MAD, the lowest mixture is 60% RhGa₅ (from Alexandria, space group I4/mcm) and 40% Rh₃Ga₅ (from the Materials Project, space group P-1), by atoms. In PET-OMATPES, it is 50% RhGa₂ (structure by analogy, space group Cmcm) and 50% RhGa₅ (from Alexandria, space group I4/mcm), by atoms. In PET-OMat, it is 50% RhGa₂ (from OQMD, space group Pnma) and 50% RhGa₅ (from Alexandria, space group I4/mcm), by atoms. In MACE-MPA-0, it is 59% RhGa₅ (from Alexandria, space group I4/mcm) and 41% Rh₁₀Ga₁₇ (space group P-4c2), by atoms. In each potential, the formula's lowest other listed structure is RhGa₃ (space group Cmcm).", "Relaxing the crystal took 13 steps in PET-MAD, 19 steps in PET-OMATPES (from PET-MAD's result), 15 steps in PET-OMat and 15 steps in MACE-MPA-0."]}, "run_times": {"this_calculation": ["The learned potentials MACE-MPA-0, PET-MAD, PET-OMat and PET-OMATPES, relaxation in each, 18 runs: from 19 s (4 atoms) to 77 s (108 atoms) on 4 vCPUs, summing to 11 min."]}}